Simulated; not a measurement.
{"formula": "NbO2", "space_group": "C2/m", "property": "electronic permittivity and Born charges", "method": {"name": "HSE06 perturbation theory, with the ions held, on the structure from r²SCAN", "program": "dft", "known_error": "In our tests of HSE06 on 19 crystals without moments, the electronic permittivity was typically 2% from the measured one, and at worst 35% too low."}, "notes": ["HSE06, or a U, can also open a gap in a crystal that is really a metal, and an insulator's response then doesn't apply to it.", "The structure's stability wasn't tested in HSE06."], "caution": "Some of these results are doubtful; see the notes after them.", "structure": {"cell": {"a": 13.191, "b": 3.87, "c": 6.842, "beta": 111.56}, "sites": [["Nb", "4i", 0.0892, 0, 0.1561], ["Nb", "4i", 0.1932, 0, 0.7659], ["O", "4i", 0.0641, 0, 0.8335], ["O", "4i", 0.1387, 0, 0.4868], ["O", "4i", 0.2654, 0, 0.1548], ["O", "4i", 0.3611, 0, 0.8276]], "relaxed_in": "r²SCAN", "starting_structure": "a calculated one from the Alexandria database"}, "values": {"electronic_permittivity": null, "refractive_index": null, "principal_refractive_indices": null, "birefringence": null, "reflectance_below_the_gap": null, "electronic_polarisability_Å3_per_formula_unit": null, "electronic_permittivity_tensor": null, "born_charges_e": null}, "ground_state": {"method": "r²SCAN", "program": "dft", "energy_above_hull_meV_per_atom": 47, "magnetic_order": "none"}, "notes_on_the_results": {"notes": ["The numbers that follow are only as calculated, and are too unsure to count as results. The response to a field didn't converge with the k-points of our usual mesh, and no finer one was run.", "Electronic permittivity ε∞, with the ions held: 6.24 along b, and from 7.87 to 12.54 in the plane of a and c, with a mean of 8.88. Well below the gap and above the vibrations, the mean gives a refractive index of 2.981, and the birefringence is 1.043.", "Born charges in e, as means over directions: Nb1 +3.46 (principal values +2.32, +3.68 and +4.38), Nb2 +5.97 (principal values +5.23, +5.67 and +6.99), O1 −1.21 (principal values −2.42, −0.63 and −0.60), O2 −2.50 (principal values −5.93, −0.96 and −0.60), O3 −2.66 (principal values −4.38, −3.26 and −0.34), O4 −3.05 (principal values −4.68, −4.09 and −0.39).", "The crystal has no gap in r²SCAN, and a separate run found one of 0.33 eV in HSE06.", "Where the gap without exact exchange is narrow or closed, as it is here, HSE06's electronic permittivity can be far off.", "The remaining notes are on the crystal's structure and ground state.", "The crystal lies 47 meV per atom above another structure of this formula, one from the Materials Project in space group I4_1/a.", "The ground state's bands, in r²SCAN, touch or overlap only slightly, and that functional can close a real gap."]}, "run_times": {"this_property": ["HSE06 single point (12 atoms, 60 k-points): 22 s on 16 vCPUs (AMD EPYC).", "HSE06 DFPT permittivity and Born charges with their ground state (12 atoms, 60 k-points): 26 min on 16 vCPUs (AMD EPYC).", "Together these used 7.0 vCPU-hours."]}}